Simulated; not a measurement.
{"formula": "Ca2GaGeP", "space_group": "P2_1/m", "property": "Seebeck coefficient against doping and temperature", "of": {"carriers": "electrons"}, "method": {"name": "Boltzmann equation at a constant relaxation time, on HSE06's bands with spin–orbit coupling, as our own script fitted them to its levels and r²SCAN's", "program": "The DFT code and BoltzTraP2 26.3.1", "known_error": "In our tests on five undoped semimetals at 300 K, it had the wrong sign in two, and missed the measured coefficients by 8 to 79 μV/K, while it gave another, Fe₂VAl, a false gap of about 1 eV. In later tests with the DFT code on ScAs and WSi₂, whose bands overlap by over 1 eV, it had the right signs, and missed their small coefficients by up to 7 μV/K. In our tests on 16 doped crystals with gaps under 1 eV in r²SCAN, it missed 66 measured coefficients by 20 μV/K in the median, and nine in ten by under 70. Our checks add no k-points between the lines that a note describes, so a value can occasionally be off by several times what they show, above all where many bands cross near an edge, as in a supercell."}, "notes": ["The undoped values hang on the gap, and the coefficient above all on the assumption that electrons and holes have the same relaxation time. At 300 K they hold only for a perfect crystal, since a real one's defects can outnumber so few carriers.", "Each mass is that of one parabolic band with as many electrons and the same conductivity or Seebeck coefficient. Those are of the electrons alone, and count the undoped crystal's own among them.", "The values without an axis are for grains of all orientations side by side. In so low a symmetry the axes are the conductivity's principal ones, which are found anew at each doping and temperature.", "While one sign of carrier conducts, the coefficient depends on how the relaxation time changes with energy, and not on its length. The second set of values has scattering in proportion to the density of states, which in doped crystals missed measurements by more, nearly always falling short, and sometimes had the wrong sign.", "The highest power factor is sought among the dopings of 10¹⁷ to 10²¹ per cm³ that give the coefficient the carriers' own sign, and leave the Fermi level within 0.5 eV of the gap.", "Doping only moves the Fermi level in the static crystal's bands, which is crude at 10²¹ per cm³. Phonon drag and polarons are left out, and whether the crystal can be so doped or so heated isn't calculated."], "caution": "Some of these results are doubtful; see the notes after them.", "structure": {"cell": {"a": 7.187, "b": 4.098, "c": 8.721, "beta": 106.81}, "sites": [["Ca", "2e", 0.1724, 0.25, 0.3989], ["Ca", "2e", 0.229, 0.25, 0.969], ["Ga", "2e", 0.4988, 0.25, 0.7282], ["Ge", "2e", 0.6996, 0.25, 0.3042], ["P", "2e", 0.8285, 0.25, 0.8225]], "relaxed_in": "r²SCAN+rVV10", "starting_structure": "a calculated one from the Alexandria database"}, "values": {"net_doping_per_cm3": [1e+18, 1e+19, 1e+20, 1e+21], "seebeck_coefficient_microvolt_per_K": {"300 K": [-549, -354, -170, -48], "600 K": [14, -367, -251, -87], "900 K": [70, -40, -272, -115]}, "seebeck_coefficient_with_scattering_by_density_of_states_microvolt_per_K": {"300 K": [-481, -300, -120, -14], "600 K": [302, 4, -187, -56], "900 K": [213, 212, -87, -90]}, "seebeck_coefficient_by_axis_microvolt_per_K": {"best conducting": {"300 K": [-552, -358, -175, -59], "600 K": [null, -351, -263, -101], "900 K": [111, 8, -279, -129]}, "second": {"300 K": [-547, -350, -165, -29], "600 K": [-272, -405, -235, -59], "900 K": [-147, -240, -265, -84]}, "third": {"300 K": [-539, -344, -159, -28], "600 K": [-32, -362, -230, -58], "900 K": [53, -51, -248, -84]}}, "conductivity_over_relaxation_time_1e18_per_ohm_m_s": {"300 K": [0.061, 0.61, 5.8, 41], "600 K": [0.3, 0.57, 4.9, 37], "900 K": [1.6, 1.5, 4.3, 33]}, "conductivity_over_relaxation_time_by_axis_1e18_per_ohm_m_s": {"best conducting": {"300 K": [0.1, 1.0, 9.9, 78], "600 K": [0.67, 1.0, 8.8, 74], "900 K": [3.7, 3.3, 8.3, 70]}, "second": {"300 K": [0.057, 0.57, 5.4, 32], "600 K": [0.16, 0.47, 4.3, 27], "900 K": [0.67, 0.78, 3.4, 23]}, "third": {"300 K": [0.023, 0.23, 2.1, 12], "600 K": [0.091, 0.19, 1.6, 9.8], "900 K": [0.45, 0.43, 1.3, 8.3]}}, "undoped_seebeck_coefficient_microvolt_per_K": {"300 K": 202, "600 K": 108, "900 K": 81}, "undoped_seebeck_coefficient_with_scattering_by_density_of_states_microvolt_per_K": {"300 K": 569, "600 K": 303, "900 K": 212}, "undoped_seebeck_coefficient_by_axis_microvolt_per_K": {"best conducting": {"300 K": 321, "600 K": 169, "900 K": 120}, "second": {"300 K": -282, "600 K": -181, "900 K": -134}, "third": {"300 K": null, "600 K": 63, "900 K": 63}}, "undoped_conductivity_over_relaxation_time_1e18_per_ohm_m_s": {"300 K": 0.0046, "600 K": 0.33, "900 K": 1.6}, "undoped_conductivity_over_relaxation_time_by_axis_1e18_per_ohm_m_s": {"best conducting": {"300 K": 0.01, "600 K": 0.75, "900 K": 3.8}, "second": {"300 K": 0.0021, "600 K": 0.14, "900 K": 0.67}, "third": {"300 K": 0.0014, "600 K": 0.095, "900 K": 0.46}}, "undoped_carriers_of_each_sign_per_cm3": {"300 K": 2.3e+16, "600 K": 1.9e+18, "900 K": 1.1e+19}, "fermi_level_above_the_conduction_band_bottom_eV": {"300 K": [-0.1, -0.04, 0.03, 0.18], "600 K": [-0.22, -0.14, -0.02, 0.17], "900 K": [-0.26, -0.23, -0.08, 0.15]}, "conductivity_mass_in_electron_masses": {"300 K": [0.46, 0.47, 0.48, 0.69], "600 K": [0.56, 0.56, 0.58, 0.76], "900 K": [0.66, 0.66, 0.68, 0.84]}, "seebeck_mass_in_electron_masses": {"300 K": [1.6, 1.6, 1.6, 1.6], "600 K": [1.6, 1.6, 1.6, 1.5], "900 K": [1.5, 1.5, 1.5, 1.4]}, "highest_power_factor_over_relaxation_time_1e10_W_per_m_K2_s": {"300 K": 17, "600 K": 38, "900 K": 52}, "doping_at_that_power_factor_per_cm3": {"300 K": 2e+20, "600 K": 3e+20, "900 K": 5e+20}, "seebeck_coefficient_at_that_power_factor_microvolt_per_K": {"300 K": -141, "600 K": -160, "900 K": -172}, "gap_of_these_bands_eV": 0.34}, "ground_state": {"method": "r²SCAN+rVV10", "program": "dft", "energy_above_hull_meV_per_atom": 70, "magnetic_order": "none"}, "notes_on_the_results": {"notes": ["The bands are r²SCAN's, corrected by a fit to HSE06's own levels at 39 k-points. Near the edges the fit misses a point that is left out of it by about 3 meV, on average.", "The bands have a gap of 0.34 eV, against a gap of 0.08 eV in r²SCAN with spin–orbit coupling. HSE06 was made self-consistent on a thin k-mesh, which can widen a narrow gap by about 0.05 eV.", "Within 0.3 eV of their bottom, the conduction bands have minima at a point near k = (0.28, 0.47, −0.17) (4 valleys). Here k is in the reciprocal axes of the conventional cell. Valleys with a barrier of under 15 meV between them count as one. Where two bands cross, the interpolation can make the crossing look like a valley.", "The sums count the calculated bands' states within 1.2 eV of the band edges, with BoltzTraP2's limit on the Fermi function's argument (fd._FD_XMAX) set to 60. For the second set, our script finds the mean squared velocity at each energy in bins of 0.005 meV, on up to eight randomly shifted k-meshes.", "BoltzTraP2 interpolated the bands from 1,584 k-points that symmetry leaves distinct, and misses further points near the edges by about 1 meV. The crystal's lattice planes lie up to 8.3 Å apart, so each k-point near a band edge was put on a line of 12 across the zone, at right angles to those planes. As a check, the sums were repeated with lines of half as many, and with a Fourier series that is smoother from one line to the next, each time with other random shifts. That changes the given tables of Seebeck coefficients and conductivities by 5% or less, with a coefficient's size taken as at least 86 μV/K and at most 500. Any that it changes by over 5%, or doesn't give, is null, as is an axis's coefficient wherever its conductivity is. So is any mass or power factor that rests on one, or itself changes by over 10%, or whose best doping isn't settled.", "The undoped crystal's own electrons and holes change the coefficient by 10 μV/K or more up to 10¹⁹ per cm³ at 600 K and up to 10²⁰ at 900 K, and the second set's often at heavier doping and lower temperature too. Those values, of which some even have their sign reversed, hang on the gap, and on giving electrons and holes the same relaxation time.", "The remaining notes are on the crystal's structure and ground state.", "In r²SCAN+rVV10, a gap as narrow as this crystal's is often half the real one, or less."]}, "run_times": {"this_property": ["r²SCAN single point, 2 runs (10 atoms): 7 s (36 k-points) and 16 s (168 k-points) on 4 vCPUs (AMD EPYC).", "r²SCAN single point with band energies (10 atoms, 96 k-points, bands at 155 k-points): 10 s on 16 vCPUs (AMD EPYC).", "r²SCAN single point with band energies, 3 runs (10 atoms, 96 k-points): from 14 s (bands at 21 k-points) to 14 s (bands at 15 k-points) on 4 vCPUs (AMD EPYC), summing to 42 s.", "r²SCAN+SOC single point with band energies, 8 runs (10 atoms, 72 k-points): from 17 s (bands at 8 k-points) to 59 s (bands at 129 k-points) on 16 vCPUs, summing to 5.0 min.", "Gaussian-process model of a hybrid's correction to the bands, 3 runs: 1 to 2 s each on 4 vCPUs (Intel Xeon), summing to 4 s.", "HSE06+SOC single point with band energies, 2 runs (10 atoms, 18 k-points, light settings): 53 s (bands at 18 k-points) and 65 s (bands at 13 k-points) on 16 vCPUs.", "r²SCAN+SOC single point with band energies, 8 runs (10 atoms, 72 k-points): from 81 s (bands at 122 k-points) to 2.1 min (bands at 123 k-points) on 16 vCPUs (Intel Xeon), summing to 13 min.", "BoltzTraP2, band interpolation and Boltzmann transport, 3 runs (10 atoms, 8 bands): from 37 s to 88 s (both of those: 1,584 irreducible k-points) on 4 vCPUs (AMD EPYC), summing to 3.1 min.", "BoltzTraP2, band interpolation and search for valleys (10 atoms, 8 bands, 609 irreducible k-points): 25 s on 4 vCPUs (AMD EPYC).", "Together these used 5.8 vCPU-hours."]}}